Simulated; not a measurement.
{"formula": "ZrTaZn6", "space_group": "P4/mmm", "property": "relaxed structure and formation energy", "method": {"name": "r²SCAN", "program": "dft", "known_error": "On alloys and other crystals with few anions or none in our tests, it missed measured formation enthalpies by 0.05 eV per atom and volumes by 1.5% on average. Its competing phases and elements may have used any of our builds. Put on one zero, their energies agreed within 0.13 meV per atom in nine of ten, but about one magnetic run in fifty ended in another state."}, "notes": ["A learned potential took the relaxation's first steps, and DFT finished it. No distortion of lower symmetry was looked for, except any that an order of spins or orbitals brings, so the crystal may be unstable against one.", "The values with spin–orbit coupling rest on a further run, with no atom moved. All the others leave it out.", "The hull is built from a list of measured and predicted phases of these elements, in the same method. Most of those were relaxed by a learned potential and then loosely by DFT, which in a few left the potential's cell as it was.", "In our tests the cohesive energies of 22 transition metals missed by 0.4 eV per atom on average, and a compound carries its elements' errors in proportion.", "The states at the Fermi level are averaged over about 0.1 eV.", "A label such as Zn1 counts that element's sites, in the structure's order.", "The formation energy is relative to ω-Zr (lower in r²SCAN than its usual form), bcc Ta and hcp Zn.", "Our list of phases has no other structure of this formula, so none was compared."], "structure": {"cell": {"a": 3.964, "c": 7.898}, "sites": [["Zr", "1a", 0, 0, 0], ["Ta", "1b", 0, 0, 0.5], ["Zn", "1c", 0.5, 0.5, 0], ["Zn", "1d", 0.5, 0.5, 0.5], ["Zn", "4i", 0, 0.5, 0.2585]], "relaxed_in": "r²SCAN", "before_relaxation": {"source": "a calculated one, made by putting other elements into a structure from the Materials Project or the Crystallography Open Database and relaxing it with the learned potential PET-OMat", "space_group": "P4/mmm", "cell": {"a": 4.003, "c": 7.962}, "sites": [["Zr", "1a", 0, 0, 0], ["Ta", "1b", 0, 0, 0.5], ["Zn", "1c", 0.5, 0.5, 0], ["Zn", "1d", 0.5, 0.5, 0.5], ["Zn", "4i", 0, 0.5, 0.2581]]}}, "values": {"formation_energy_eV_per_atom": -0.188, "energy_above_hull_meV_per_atom": 49, "cohesive_energy_eV_per_atom": 3.0, "band_gap_eV": 0.0, "states_at_fermi_level_per_eV_per_atom": 0.46, "unenhanced_sommerfeld_coefficient_mJ_per_K2_per_mol_of_atoms": 1.07, "density_g_per_cm3": 8.89, "volume_Å3_per_atom": 15.51, "magnetic_order": "none", "formation_energy_with_spin_orbit_eV_per_atom": -0.187, "band_gap_with_spin_orbit_eV": 0.0, "states_at_fermi_level_with_spin_orbit_per_eV_per_atom": 0.45, "dimensions_of_bonding": 3, "is_polar": false, "nearest_neighbours_Å": {"Ta–Zn": 2.75, "Zn–Zn": 2.75, "Zr–Zn": 2.8}, "neighbours": {"Zr": "12 Zn (4 at 2.80 and 8 at 2.85 Å) [cuboctahedron]", "Ta": "12 Zn (8 at 2.75 and 4 at 2.80 Å) [cuboctahedron]", "Zn1": "4 Zr at 2.80 Å and 8 Zn at 2.85 Å [cuboctahedron]", "Zn2": "8 Zn at 2.75 Å and 4 Ta at 2.80 Å [cuboctahedron]", "Zn3": "2 Ta at 2.75 Å, 8 Zn (2 at 2.75, 4 at 2.80 and 2 at 2.85 Å) and 2 Zr at 2.85 Å [cuboctahedron]"}, "shortest_distances_of_other_pairs_Å": {"Zr–Ta": 3.95, "Zr–Zr": 3.96, "Ta–Ta": 3.96}, "lowest_mixture_of_other_formulas": [{"formula": "ZrZn4", "space_group": "Fm-3m", "share_of_atoms": 0.625, "formation_energy_eV_per_atom": -0.284, "structure_is_by_analogy": true}, {"formula": "TaZn2", "space_group": "P6_3/mmc", "share_of_atoms": 0.375, "formation_energy_eV_per_atom": -0.16, "structure_is_from": "the Materials Project"}], "energy_above_that_mixture_meV_per_atom": 49}, "notes_on_the_results": {"notes": ["No lower state came from starting with parallel or opposed spins."]}, "run_times": {"relaxation_and_ground_state": ["The learned potential PET-MAD, first guess at the structure, which DFT may not use (8 atoms): 11 s on 4 vCPUs (AMD EPYC).", "r²SCAN single point, 10 runs: from 7 s (8 atoms, 294 k-points, light settings) to 20 s (16 atoms, 147 k-points, spin-polarised, light settings) on 4 vCPUs (AMD EPYC), summing to 1.9 min.", "r²SCAN single point, 2 runs (16 atoms, spin-polarised, light settings): 12 s (196 k-points) and 15 s (150 k-points) on 16 vCPUs (AMD EPYC).", "r²SCAN relaxation (8 atoms, 294 k-points, 4 steps): 12 s on 4 vCPUs (AMD EPYC).", "r²SCAN relaxation (8 atoms, 810 k-points, 4 steps): 10 s on 16 vCPUs (AMD EPYC).", "r²SCAN single point with band energies (8 atoms, 384 k-points, bands at 178 k-points): 14 s on 4 vCPUs (AMD EPYC).", "r²SCAN single point with density of states (8 atoms, 144 k-points, 1,152-point k-mesh for the density of states): 12 s on 4 vCPUs (AMD EPYC).", "r²SCAN+SOC single point with density of states (8 atoms, 144 k-points, 1,152-point k-mesh for the density of states): 12 s on 16 vCPUs (AMD EPYC).", "Together these used 24 vCPU-minutes."]}}